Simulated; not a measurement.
{"series": "SiHCH3* → CH3* + SiH*, on the clean faces of conductors", "what_changes": "the face", "about": "These values are gathered from the members' own records, and the series may have further members that aren't given here. A pair of members is compared in the methods that have both. The methods disagree on it if two put it in opposite orders, each by more than any stated margin, and it's otherwise too close to tell if one is within that margin. Signs are counted likewise. A percentage is null where the mean size is within the margin. Agreement between methods doesn't show that they're right.", "quantities": [{"quantity": "the reaction's energy, in eV", "methods_and_checks": ["Plane-wave PAW DFT. rev-vdW-DF2 made the structures and vibrations, from starts that learned potentials proposed, and r²SCAN+rVV10, optB88-vdW and RPBE are single points on those structures. optB88-vdW is close kin to rev-vdW-DF2, so their agreement shows little, and RPBE has no dispersion, so it binds large fragments too weakly. A star marks what is adsorbed. Each fragment is alone in its cell on a clean face, where a film that grows is crowded and rough. Energies are electronic, with no zero-point energy unless they say so. Against 9 binding energies of H, O and small molecules on Ru, Rh and Ir, derived from measurements, the mean absolute error was 0.33 eV (29% of the mean size) in rev-vdW-DF2, 0.49 (43%) in r²SCAN+rVV10, 0.33 (29%) in optB88-vdW and 0.29 (25%) in RPBE. In rev-vdW-DF2, all of them were too strong. RPBE's error is mostly that of NH₃ and two alkanes, which it binds too weakly or not at all. In rev-vdW-DF2, 7 differences between them of over 0.2 eV (0.61 on average) were 25% off, and 100% had the right sign. So rev-vdW-DF2 missed our pass mark (0.2 eV and 25%, with differences under 50% off and 85% right in sign). Trends between faces are barely tested. No measured case had a halogen, a precursor or a large ligand, or was on Mo or a compound."], "members": [{"member": "C49-TiSi₂(021)", "rev-vdW-DF2": -0.43, "r²SCAN+rVV10": -0.45, "optB88-vdW": -0.36, "RPBE": -0.31}, {"member": "C54-TiSi₂(111)", "rev-vdW-DF2": 0.29, "r²SCAN+rVV10": 0.38, "optB88-vdW": 0.42, "RPBE": 0.5}, {"member": "C54-TiSi₂(131)", "rev-vdW-DF2": 0.22, "r²SCAN+rVV10": 0.29, "optB88-vdW": 0.22, "RPBE": 0.39}, {"member": "Co(0001)", "rev-vdW-DF2": 0.47, "r²SCAN+rVV10": 0.47, "optB88-vdW": 0.5, "RPBE": 0.77}, {"member": "CoSi(100)", "rev-vdW-DF2": 0.53, "r²SCAN+rVV10": 0.65, "optB88-vdW": 0.53, "RPBE": 0.65}, {"member": "CoSi₂(110)", "rev-vdW-DF2": -0.04, "r²SCAN+rVV10": -0.13, "optB88-vdW": -0.01, "RPBE": 0.02}, {"member": "CoSi₂(111)", "rev-vdW-DF2": 0.08, "r²SCAN+rVV10": -0.15, "optB88-vdW": 0.2, "RPBE": 0.01}, {"member": "CsCl-type RuSi(110)", "rev-vdW-DF2": 0.86, "r²SCAN+rVV10": 0.99, "optB88-vdW": 0.82, "RPBE": 0.98}, {"member": "Cu(111)", "rev-vdW-DF2": 0.86, "r²SCAN+rVV10": 0.77, "optB88-vdW": 0.88, "RPBE": 1.08}, {"member": "HfSi(210)", "rev-vdW-DF2": 0.81, "r²SCAN+rVV10": 0.9, "optB88-vdW": 0.85, "RPBE": 1.13}, {"member": "IrSi(011)", "rev-vdW-DF2": 0.04, "r²SCAN+rVV10": 0.02, "optB88-vdW": 0.08, "RPBE": -0.1}, {"member": "MnP-type RhSi(011)", "rev-vdW-DF2": 0.04, "r²SCAN+rVV10": 0.02, "optB88-vdW": 0.04, "RPBE": -0.12}, {"member": "Mo(110)", "rev-vdW-DF2": -0.06, "r²SCAN+rVV10": -0.1, "optB88-vdW": -0.02, "RPBE": 0.23}, {"member": "Mo₃Si(110)", "rev-vdW-DF2": 0.36, "r²SCAN+rVV10": 0.38, "optB88-vdW": 0.34, "RPBE": 0.41}, {"member": "Mo₅Si₃(110)", "rev-vdW-DF2": 0.24, "r²SCAN+rVV10": 0.27, "optB88-vdW": 0.24, "RPBE": 0.43}, {"member": "NbSi₂(10-12)", "rev-vdW-DF2": -0.14, "r²SCAN+rVV10": -0.22, "optB88-vdW": -0.13, "RPBE": -0.04}, {"member": "Ni(111)", "rev-vdW-DF2": 0.43, "r²SCAN+rVV10": 0.45, "optB88-vdW": 0.47, "RPBE": 0.75}, {"member": "NiSi(010)", "rev-vdW-DF2": -0.06, "r²SCAN+rVV10": -0.04, "optB88-vdW": -0.06, "RPBE": 0.05}, {"member": "NiSi(111)", "rev-vdW-DF2": -0.91, "r²SCAN+rVV10": -1.14, "optB88-vdW": -0.79, "RPBE": -0.82}, {"member": "NiSi₂(111)", "rev-vdW-DF2": -0.24, "r²SCAN+rVV10": -0.27, "optB88-vdW": -0.26, "RPBE": -0.2}, {"member": "PtSi(011)", "rev-vdW-DF2": -0.47, "r²SCAN+rVV10": -0.5, "optB88-vdW": -0.45, "RPBE": -0.43}, {"member": "Ru(0001)", "note": "SiHCH3* is 0.11 eV higher in rev-vdW-DF2 in the lowest pose found with no bond past the usual limit.", "rev-vdW-DF2": 0.4, "r²SCAN+rVV10": 0.41, "optB88-vdW": 0.46, "RPBE": 0.73}, {"member": "ScSi(010)", "rev-vdW-DF2": -0.33, "r²SCAN+rVV10": -0.38, "optB88-vdW": -0.35, "RPBE": -0.34}, {"member": "TaSi₂(10-12)", "note": "SiHCH3* moves an atom of the slab by 1.1 Å, so it doesn't simply lie on the face as that was cut.", "rev-vdW-DF2": 0.1, "r²SCAN+rVV10": -0.01, "optB88-vdW": 0.21, "RPBE": 0.17}, {"member": "TiSi(210)", "rev-vdW-DF2": 0.7, "r²SCAN+rVV10": 0.82, "optB88-vdW": 0.73, "RPBE": 1.03}, {"member": "Ti₅Si₃(0001)", "note": "SiHCH3* has no spin in r²SCAN+rVV10, which would make the slab a stronger magnet. Its energy includes rev-vdW-DF2's change with spin less the clean slab's, of -0.01 eV. SiHCH3* had the program's warning on its electronic state: unconfirmed state. CH3* has no spin in r²SCAN+rVV10, which would make the slab a stronger magnet. Its energy includes rev-vdW-DF2's change with spin less the clean slab's, of -0.03 eV. CH3* had the program's warning on its electronic state: unconfirmed state. SiH* has no spin in r²SCAN+rVV10, which would make the slab a stronger magnet. Its energy includes rev-vdW-DF2's change with spin less the clean slab's, of -0.01 eV. SiH* had the program's warning on its electronic state: unconfirmed state.", "rev-vdW-DF2": -0.51, "r²SCAN+rVV10": -0.49, "optB88-vdW": -0.46, "RPBE": -0.26}, {"member": "W(110)", "rev-vdW-DF2": -0.08, "r²SCAN+rVV10": -0.18, "optB88-vdW": -0.02, "RPBE": 0.19}, {"member": "ZrSi₂(021)", "rev-vdW-DF2": -0.39, "r²SCAN+rVV10": -0.5, "optB88-vdW": -0.37, "RPBE": -0.25}, {"member": "hexagonal MoSi₂(10-11)", "rev-vdW-DF2": -0.22, "r²SCAN+rVV10": -0.29, "optB88-vdW": -0.22, "RPBE": -0.23}, {"member": "tetragonal MoSi₂(110)", "rev-vdW-DF2": 0.59, "r²SCAN+rVV10": 0.64, "optB88-vdW": 0.58, "RPBE": 0.79}, {"member": "tetragonal MoSi₂(112)", "note": "SiH* moves distant atoms of the slab by up to 0.42 Å, so its energy may include a change of the face itself.", "rev-vdW-DF2": -0.26, "r²SCAN+rVV10": -0.34, "optB88-vdW": -0.17, "RPBE": -0.3}, {"member": "tetragonal WSi₂(112)", "rev-vdW-DF2": -0.24, "r²SCAN+rVV10": -0.31, "optB88-vdW": -0.23, "RPBE": -0.27}, {"member": "δ-Ni₂Si(100)", "rev-vdW-DF2": 0.46, "r²SCAN+rVV10": 0.42, "optB88-vdW": 0.47, "RPBE": 0.51}], "agreement": {"margin": 0.05, "all methods but RPBE": {"on_each_member's_sign": {"agree": 25, "disagree": 1, "too_close_to_tell": 7}, "on_each_pair's_order": {"agree": 468, "disagree": 6, "too_close_to_tell": 54}}, "all methods": {"on_each_member's_sign": {"agree": 24, "disagree": 4, "too_close_to_tell": 5}, "on_each_pair's_order": {"agree": 439, "disagree": 28, "too_close_to_tell": 61}}, "r²SCAN+rVV10 against rev-vdW-DF2": {"on_each_member's_sign": {"agree": 27, "disagree": 1, "too_close_to_tell": 5}, "on_each_pair's_order": {"agree": 479, "disagree": 1, "too_close_to_tell": 48}, "mean_difference": -0.0218, "mean_absolute_difference_as_percent_of_the_mean_size": 19.4, "mean_absolute_difference_in_changes_between_members_as_percent_of_their_mean_size": 19.5}, "optB88-vdW against rev-vdW-DF2": {"on_each_member's_sign": {"agree": 28, "disagree": 0, "too_close_to_tell": 5}, "on_each_pair's_order": {"agree": 483, "disagree": 1, "too_close_to_tell": 44}, "mean_difference": 0.0315, "mean_absolute_difference_as_percent_of_the_mean_size": 10.6, "mean_absolute_difference_in_changes_between_members_as_percent_of_their_mean_size": 9.7}, "RPBE against rev-vdW-DF2": {"on_each_member's_sign": {"agree": 25, "disagree": 2, "too_close_to_tell": 6}, "on_each_pair's_order": {"agree": 454, "disagree": 20, "too_close_to_tell": 54}, "mean_difference": 0.123, "mean_absolute_difference_as_percent_of_the_mean_size": 41.9, "mean_absolute_difference_in_changes_between_members_as_percent_of_their_mean_size": 31.3}}}, {"quantity": "the barrier, as the rise from the reactants to the highest of them, the top and the products, in eV", "methods_and_checks": ["Plane-wave PAW DFT. rev-vdW-DF2 made the structures and vibrations, from starts that learned potentials proposed, and r²SCAN+rVV10, optB88-vdW and RPBE are single points on those structures. optB88-vdW is close kin to rev-vdW-DF2, so their agreement shows little, and RPBE has no dispersion, so it binds large fragments too weakly. A star marks what is adsorbed. Each fragment is alone in its cell on a clean face, where a film that grows is crowded and rough. Energies are electronic, with no zero-point energy unless they say so. Against 15 barriers of small molecules on Ru, Rh, Ir and NiAl, derived from measurements (three are those of functionals that match molecular beams, one of them RPBE), the mean absolute error was 0.41 eV (46% of the mean size) in rev-vdW-DF2, 0.50 (55%) in r²SCAN+rVV10, 0.35 (39%) in optB88-vdW and 0.16 (18%) in RPBE. On average rev-vdW-DF2 put the 7 from the gas 0.56 eV (77%) too low, the 5 splittings on the surface 0.29 eV (31%) too low and the 3 recombinations 0.28 eV (22%) too high. In rev-vdW-DF2, 29 differences between them of over 0.2 eV (0.87 on average) were 58% off, and 86% had the right sign. So rev-vdW-DF2 missed our pass mark (0.2 eV and 25%, with differences under 50% off and 85% right in sign). RPBE met it. Trends between faces are barely tested. No measured case had a halogen, a precursor or a large ligand, or was on Mo or a silicide."], "members": [{"member": "C49-TiSi₂(021)", "rev-vdW-DF2": 1.17, "r²SCAN+rVV10": 1.26, "optB88-vdW": 1.2, "RPBE": 1.22}, {"member": "C54-TiSi₂(111)", "rev-vdW-DF2": 1.33, "r²SCAN+rVV10": 1.5, "optB88-vdW": 1.42, "RPBE": 1.5}, {"member": "C54-TiSi₂(131)", "rev-vdW-DF2": 0.75, "r²SCAN+rVV10": 0.83, "optB88-vdW": 0.76, "RPBE": 0.93}, {"member": "Co(0001)", "rev-vdW-DF2": 1.11, "r²SCAN+rVV10": 1.13, "optB88-vdW": 1.09, "RPBE": 1.31}, {"member": "CoSi(100)", "rev-vdW-DF2": 0.99, "r²SCAN+rVV10": 1.11, "optB88-vdW": 0.96, "RPBE": 1.09}, {"member": "CoSi₂(110)", "rev-vdW-DF2": 0.91, "r²SCAN+rVV10": 1.03, "optB88-vdW": 0.91, "RPBE": 0.98}, {"member": "CoSi₂(111)", "rev-vdW-DF2": 1.34, "r²SCAN+rVV10": 1.37, "optB88-vdW": 1.38, "RPBE": 1.43}, {"member": "CsCl-type RuSi(110)", "rev-vdW-DF2": 1.11, "r²SCAN+rVV10": 1.26, "optB88-vdW": 1.01, "RPBE": 1.13}, {"member": "Cu(111)", "rev-vdW-DF2": 1.2, "r²SCAN+rVV10": 1.26, "optB88-vdW": 1.17, "RPBE": 1.35}, {"member": "HfSi(210)", "rev-vdW-DF2": 1.09, "r²SCAN+rVV10": 1.13, "optB88-vdW": 1.05, "RPBE": 1.19}, {"member": "IrSi(011)", "rev-vdW-DF2": 0.85, "r²SCAN+rVV10": 0.85, "optB88-vdW": 0.91, "RPBE": 0.88}, {"member": "MnP-type RhSi(011)", "rev-vdW-DF2": 0.89, "r²SCAN+rVV10": 0.91, "optB88-vdW": 0.94, "RPBE": 0.91}, {"member": "Mo(110)", "rev-vdW-DF2": 1.06, "r²SCAN+rVV10": 1.11, "optB88-vdW": 1.06, "RPBE": 1.27}, {"member": "Mo₃Si(110)", "rev-vdW-DF2": 1.13, "r²SCAN+rVV10": 1.28, "optB88-vdW": 1.14, "RPBE": 1.26}, {"member": "Mo₅Si₃(110)", "rev-vdW-DF2": 1.53, "r²SCAN+rVV10": 1.56, "optB88-vdW": 1.58, "RPBE": 1.61}, {"member": "NbSi₂(10-12)", "rev-vdW-DF2": 1.12, "r²SCAN+rVV10": 1.16, "optB88-vdW": 1.13, "RPBE": 1.17}, {"member": "Ni(111)", "rev-vdW-DF2": 1.03, "r²SCAN+rVV10": 1.08, "optB88-vdW": 1.0, "RPBE": 1.22}, {"member": "NiSi(010)", "rev-vdW-DF2": 0.86, "r²SCAN+rVV10": 0.89, "optB88-vdW": 0.9, "RPBE": 1.06}, {"member": "NiSi(111)", "rev-vdW-DF2": 0.93, "r²SCAN+rVV10": 0.87, "optB88-vdW": 1.07, "RPBE": 1.14}, {"member": "NiSi₂(111)", "rev-vdW-DF2": 1.3, "r²SCAN+rVV10": 1.35, "optB88-vdW": 1.33, "RPBE": 1.35}, {"member": "PtSi(011)", "note": "The top has a second imaginary mode, of 105i cm⁻¹, so a lower structure may lie near.", "rev-vdW-DF2": 1.02, "r²SCAN+rVV10": 1.1, "optB88-vdW": 1.11, "RPBE": 1.2}, {"member": "Ru(0001)", "note": "SiHCH3* is 0.11 eV higher in rev-vdW-DF2 in the lowest pose found with no bond past the usual limit. ", "rev-vdW-DF2": 1.1, "r²SCAN+rVV10": 1.15, "optB88-vdW": 1.09, "RPBE": 1.29}, {"member": "ScSi(010)", "rev-vdW-DF2": 0.55, "r²SCAN+rVV10": 0.55, "optB88-vdW": 0.52, "RPBE": 0.56}, {"member": "TaSi₂(10-12)", "note": "SiHCH3* moves an atom of the slab by 1.1 Å, so it doesn't simply lie on the face as that was cut.", "rev-vdW-DF2": 1.27, "r²SCAN+rVV10": 1.37, "optB88-vdW": 1.36, "RPBE": 1.26}, {"member": "TiSi(210)", "rev-vdW-DF2": 1.25, "r²SCAN+rVV10": 1.43, "optB88-vdW": 1.24, "RPBE": 1.49}, {"member": "Ti₅Si₃(0001)", "note": "SiHCH3* has no spin in r²SCAN+rVV10, which would make the slab a stronger magnet. Its energy includes rev-vdW-DF2's change with spin less the clean slab's, of -0.01 eV. SiHCH3* had the program's warning on its electronic state: unconfirmed state. CH3* has no spin in r²SCAN+rVV10, which would make the slab a stronger magnet. Its energy includes rev-vdW-DF2's change with spin less the clean slab's, of -0.03 eV. CH3* had the program's warning on its electronic state: unconfirmed state. SiH* has no spin in r²SCAN+rVV10, which would make the slab a stronger magnet. Its energy includes rev-vdW-DF2's change with spin less the clean slab's, of -0.01 eV. SiH* had the program's warning on its electronic state: unconfirmed state. The top has no spin in r²SCAN+rVV10, which would make the slab a stronger magnet. Its energy includes rev-vdW-DF2's change with spin less the clean slab's, of -0.01 eV. The top had the program's warning on its electronic state: unconfirmed state. ", "rev-vdW-DF2": 1.06, "r²SCAN+rVV10": 1.14, "optB88-vdW": 1.03, "RPBE": 1.08}, {"member": "W(110)", "rev-vdW-DF2": 1.08, "r²SCAN+rVV10": 1.17, "optB88-vdW": 1.06, "RPBE": 1.24}, {"member": "ZrSi₂(021)", "rev-vdW-DF2": 1.47, "r²SCAN+rVV10": 1.55, "optB88-vdW": 1.49, "RPBE": 1.55}, {"member": "hexagonal MoSi₂(10-11)", "rev-vdW-DF2": 1.11, "r²SCAN+rVV10": 1.11, "optB88-vdW": 1.05, "RPBE": 1.18}, {"member": "tetragonal MoSi₂(110)", "rev-vdW-DF2": 1.01, "r²SCAN+rVV10": 1.09, "optB88-vdW": 1.0, "RPBE": 1.15}, {"member": "tetragonal MoSi₂(112)", "note": "SiH* moves distant atoms of the slab by up to 0.42 Å, so its energy may include a change of the face itself.", "rev-vdW-DF2": 1.03, "r²SCAN+rVV10": 1.05, "optB88-vdW": 1.16, "RPBE": 1.08}, {"member": "tetragonal WSi₂(112)", "note": "The top moves an atom of the slab by 0.83 Å, so it doesn't simply lie on the face as that was cut.", "rev-vdW-DF2": 1.04, "r²SCAN+rVV10": 1.02, "optB88-vdW": 1.17, "RPBE": 1.1}, {"member": "δ-Ni₂Si(100)", "rev-vdW-DF2": 0.96, "r²SCAN+rVV10": 1.03, "optB88-vdW": 0.99, "RPBE": 1.06}], "agreement": {"margin": 0.05, "all methods but RPBE": {"on_each_member's_sign": {"agree": 33, "disagree": 0}, "on_each_pair's_order": {"agree": 356, "disagree": 36, "too_close_to_tell": 136}}, "all methods": {"on_each_member's_sign": {"agree": 33, "disagree": 0}, "on_each_pair's_order": {"agree": 322, "disagree": 51, "too_close_to_tell": 155}}, "r²SCAN+rVV10 against rev-vdW-DF2": {"on_each_member's_sign": {"agree": 33, "disagree": 0}, "on_each_pair's_order": {"agree": 401, "disagree": 1, "too_close_to_tell": 126}, "mean_difference": 0.0621, "mean_absolute_difference_as_percent_of_the_mean_size": 6.2, "mean_absolute_difference_in_changes_between_members_as_percent_of_their_mean_size": 28.4}, "optB88-vdW against rev-vdW-DF2": {"on_each_member's_sign": {"agree": 33, "disagree": 0}, "on_each_pair's_order": {"agree": 381, "disagree": 16, "too_close_to_tell": 131}, "mean_difference": 0.0191, "mean_absolute_difference_as_percent_of_the_mean_size": 4.1, "mean_absolute_difference_in_changes_between_members_as_percent_of_their_mean_size": 29.1}, "RPBE against rev-vdW-DF2": {"on_each_member's_sign": {"agree": 33, "disagree": 0}, "on_each_pair's_order": {"agree": 375, "disagree": 9, "too_close_to_tell": 144}, "mean_difference": 0.109, "mean_absolute_difference_as_percent_of_the_mean_size": 10.1, "mean_absolute_difference_in_changes_between_members_as_percent_of_their_mean_size": 37.9}}}]}